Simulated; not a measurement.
{"formula": "IrSi", "space_group": "Pnma", "property": "shifts of the vibrations at Γ with pressure", "method": {"name": "harmonic modes at Γ, from force constants by perturbation theory in r²SCAN, in cells with 2% less and more volume, with the shape and atoms relaxed", "program": "The DFT code, with our own scripts for the modes and their slopes", "known_error": "In our only test on a metal, Sb, the slope was nearly twice the measured one, while in 14 insulators without moments, half of 62 measured slopes, all under 10 cm⁻¹ per GPa, were met within 0.4."}, "notes": ["A Grüneisen parameter is −d ln ν/d ln V, and a slope is that times the frequency over the bulk modulus, both at zero pressure and 0 K.", "In our tests, two codes' Grüneisen parameters differed by up to 0.15 for lines above 170 cm⁻¹, and mostly by up to 0.4 for those from 90 to 150, and none under 90 was compared. For a line near 90 cm⁻¹ that pressure softens fast, they were −5.9 and −4.4.", "The k-points can move a metal's low modes far: in our tests a denser mesh raised one by half in one metal, and made a large imaginary one real in another.", "Wavevectors q are in the reciprocal axes of the conventional cell.", "The values leave out spin–orbit coupling."], "caution": "Some of these results are doubtful; see the notes after them.", "values": {"highest_mode_slope_cm-1_per_GPa": 1.8, "highest_mode_gruneisen_parameter": 0.87, "least_gruneisen_parameter_of_modes_from_50_cm-1": 0.3, "modes": [{"frequency_cm-1": 85, "symmetry": "Ag", "allowed_in": "Raman", "gruneisen_parameter": 2.2, "slope_cm-1_per_GPa": 0.8, "kinetic_energy_and_motion": "Ir 100%"}, {"frequency_cm-1": 88, "symmetry": "B3u", "allowed_in": "infrared", "gruneisen_parameter": 2.5, "slope_cm-1_per_GPa": 1.0, "kinetic_energy_and_motion": "Ir 99%"}, {"frequency_cm-1": 91, "symmetry": "Au", "allowed_in": "neither Raman nor infrared", "gruneisen_parameter": 2.9, "slope_cm-1_per_GPa": 1.2, "kinetic_energy_and_motion": "Ir 97%"}, {"frequency_cm-1": 92, "symmetry": "B1g", "allowed_in": "Raman", "gruneisen_parameter": 0.3, "slope_cm-1_per_GPa": 0.1, "kinetic_energy_and_motion": "Ir 96%"}, {"frequency_cm-1": 114, "symmetry": "B3g", "allowed_in": "Raman", "gruneisen_parameter": 2.7, "slope_cm-1_per_GPa": 1.4, "kinetic_energy_and_motion": "Ir 96%"}, {"frequency_cm-1": 167, "symmetry": "Ag", "allowed_in": "Raman", "gruneisen_parameter": 2.4, "slope_cm-1_per_GPa": 1.8, "kinetic_energy_and_motion": "Ir 98%"}, {"frequency_cm-1": 172, "symmetry": "B2g", "allowed_in": "Raman", "gruneisen_parameter": 1.95, "slope_cm-1_per_GPa": 1.6, "kinetic_energy_and_motion": "Ir 100%"}, {"frequency_cm-1": 203, "symmetry": "B2g", "allowed_in": "Raman", "gruneisen_parameter": 1.9, "slope_cm-1_per_GPa": 1.8, "kinetic_energy_and_motion": "Ir 95%"}, {"frequency_cm-1": 206, "symmetry": "B1u", "allowed_in": "infrared", "gruneisen_parameter": 1.34, "slope_cm-1_per_GPa": 1.3, "kinetic_energy_and_motion": "Ir 86%"}, {"frequency_cm-1": 271, "symmetry": "B1u", "allowed_in": "infrared", "gruneisen_parameter": 2.7, "slope_cm-1_per_GPa": 3.4, "kinetic_energy_and_motion": "Si 82%, Ir 18%; stretches Ir–Si"}, {"frequency_cm-1": 279, "symmetry": "B3u", "allowed_in": "infrared", "gruneisen_parameter": 2.46, "slope_cm-1_per_GPa": 3.2, "kinetic_energy_and_motion": "Si 87%; stretches Ir–Si"}, {"frequency_cm-1": 286, "symmetry": "B2u", "allowed_in": "infrared", "gruneisen_parameter": 1.43, "slope_cm-1_per_GPa": 1.9, "kinetic_energy_and_motion": "Si 87%; stretches Ir–Si"}, {"frequency_cm-1": 312, "symmetry": "Au", "allowed_in": "neither Raman nor infrared", "gruneisen_parameter": 0.94, "slope_cm-1_per_GPa": 1.4, "kinetic_energy_and_motion": "Si 97%; stretches Ir–Si"}, {"frequency_cm-1": 319, "symmetry": "B1g", "allowed_in": "Raman", "gruneisen_parameter": 1.4, "slope_cm-1_per_GPa": 2.1, "kinetic_energy_and_motion": "Si 96%; stretches Ir–Si"}, {"frequency_cm-1": 331, "symmetry": "B3g", "allowed_in": "Raman", "gruneisen_parameter": 1.38, "slope_cm-1_per_GPa": 2.1, "kinetic_energy_and_motion": "Si 96%; stretches Ir–Si"}, {"frequency_cm-1": 346, "symmetry": "Ag", "allowed_in": "Raman", "gruneisen_parameter": 3.31, "slope_cm-1_per_GPa": 5.3, "kinetic_energy_and_motion": "Si 99%; stretches Ir–Si"}, {"frequency_cm-1": 363, "symmetry": "B2g", "allowed_in": "Raman", "gruneisen_parameter": 2.43, "slope_cm-1_per_GPa": 4.1, "kinetic_energy_and_motion": "Si 95%; stretches Ir–Si"}, {"frequency_cm-1": 376, "symmetry": "B1u", "allowed_in": "infrared", "gruneisen_parameter": 1.49, "slope_cm-1_per_GPa": 2.6, "kinetic_energy_and_motion": "Si 91%; stretches Ir–Si"}, {"frequency_cm-1": 380, "symmetry": "Ag", "allowed_in": "Raman", "gruneisen_parameter": 1.65, "slope_cm-1_per_GPa": 2.9, "kinetic_energy_and_motion": "Si 99%; stretches Ir–Si"}, {"frequency_cm-1": 422, "symmetry": "B2g", "allowed_in": "Raman", "gruneisen_parameter": 2.59, "slope_cm-1_per_GPa": 5.1, "kinetic_energy_and_motion": "Si 100%; stretches Ir–Si"}, {"frequency_cm-1": 434, "symmetry": "B3u", "allowed_in": "infrared", "gruneisen_parameter": 0.87, "slope_cm-1_per_GPa": 1.8, "kinetic_energy_and_motion": "Si 99%; stretches Ir–Si"}], "bulk_modulus_GPa": 215, "percent_change_of_axes_for_1_percent_of_volume": {"a": 0.16, "b": 0.79, "c": 0.05}}, "structure": {"cell": {"a": 5.542, "b": 3.25, "c": 6.272}, "sites": [["Ir", "4c", 0.0012, 0.25, 0.2053], ["Si", "4c", 0.1813, 0.25, 0.563]], "relaxed_in": "r²SCAN", "starting_structure": "a measured one from the Crystallography Open Database"}, "ground_state": {"method": "r²SCAN", "program": "dft", "energy_above_hull_meV_per_atom": 0, "magnetic_order": "none"}, "notes_on_the_results": {"notes": ["If it's really a metal, free electrons largely hide the infrared lines.", "Its harmonic spectrum, by frozen waves, has a mode of 30i cm⁻¹ at q = (0, 1/4, 1/4), so the crystal may distort at 0 K, and all of this is for the undistorted structure.", "The remaining notes are on the crystal's structure and ground state.", "Learned potentials relaxed some other structures of this formula and put them higher, and DFT didn't calculate them, so one may still be lower."]}, "run_times": {"this_property": ["r²SCAN relaxation in a fixed cell, 8 runs (8 atoms, 792 k-points): from 12 s to 18 s (both of those: 4 steps) on 16 vCPUs (AMD EPYC), summing to 1.9 min.", "r²SCAN DFPT Γ-point phonons with their ground state, 3 runs (8 atoms, 792 k-points): 5.2 to 5.8 min each on 16 vCPUs (AMD EPYC), summing to 16 min.", "Together these used 4.9 vCPU-hours."]}}